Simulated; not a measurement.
{"formula": "In5GaSn", "space_group": "Imma", "property": "relaxed structure and formation energy", "method": {"name": "r²SCAN", "program": "dft", "known_error": "On alloys and other crystals with few anions or none in our tests, it missed measured formation enthalpies by 0.05 eV per atom and volumes by 1.5% on average. Its competing phases and elements may have used any of our builds. Put on one zero, their energies agreed within 0.13 meV per atom in nine of ten, but about one magnetic run in fifty ended in another state."}, "notes": ["DFT took every step of the relaxation. No distortion of lower symmetry was looked for, except any that an order of spins or orbitals brings, so the crystal may be unstable against one.", "The hull is built from a list of measured and predicted phases of these elements, in the same method. Most of those were relaxed by a learned potential and then loosely by DFT, which in a few left the potential's cell as it was.", "The states at the Fermi level are averaged over about 0.1 eV.", "A label such as In1 counts that element's sites, in the structure's order.", "The formation energy is relative to tetragonal In, α-Ga and grey Sn.", "Our list of phases has no other structure of this formula, so none was compared.", "r²SCAN puts grey tin, the reference for Sn, about 0.1 eV per atom too far below white tin, the metal (against the real difference in Mehl et al., arXiv:2010.07168). So a metal's formation energy can be about 0.1 eV too high for each Sn atom, as our fit to measured intermetallics also finds, with a wide scatter. That changes its energy above the hull only where elemental Sn is a competing phase."], "values": {"formation_energy_eV_per_atom": 0.08, "energy_above_hull_meV_per_atom": 94, "cohesive_energy_eV_per_atom": 2.5, "band_gap_eV": 0.0, "states_at_fermi_level_per_eV_per_atom": 0.47, "unenhanced_sommerfeld_coefficient_mJ_per_K2_per_mol_of_atoms": 1.11, "density_g_per_cm3": 6.97, "volume_Å3_per_atom": 25.95, "magnetic_order": "none", "formation_energy_with_spin_orbit_eV_per_atom": 0.08, "band_gap_with_spin_orbit_eV": 0.0, "states_at_fermi_level_with_spin_orbit_per_eV_per_atom": 0.47, "dimensions_of_bonding": 3, "is_polar": false, "nearest_neighbours_Å": {"Ga–Ga": 2.66, "In–Ga": 3.0, "In–In": 3.01, "In–Sn": 3.32}, "neighbours": {"In1": "2 Ga at 3.00 Å, 6 In (2 at 3.26 and 4 at 3.37 Å) and 2 Sn at 3.35 Å", "In2": "6 In at 3.18 to 3.41 Å and 3 Sn (2 at 3.32 and 1 at 3.35 Å)", "In3": "2 Ga at 3.01 Å, 6 In at 3.01 to 3.37 Å and 2 Sn at 3.41 and 3.42 Å", "Ga": "2 Ga at 2.66 Å (180° apart) and 6 In (2 at 3.00 and 4 at 3.01 Å)", "Sn": "12 In at 3.32 to 3.42 Å [anticuboctahedron]"}, "lowest_mixture_of_other_formulas": [{"formula": "In", "space_group": "Cmce", "share_of_atoms": 0.714, "formation_energy_eV_per_atom": -0.019, "lies_below_the_elements_reference": true, "structure_is_by_analogy": true}, {"formula": "Ga", "share_of_atoms": 0.143}, {"formula": "Sn", "share_of_atoms": 0.143}], "energy_above_that_mixture_meV_per_atom": 94}, "structure": {"cell": {"a": 5.319, "b": 10.635, "c": 12.843}, "sites": [["In", "4e", 0, 0.25, 0.0404], ["In", "8h", 0, 0.0732, 0.8334], ["In", "8h", 0, 0.0707, 0.3983], ["Ga", "4c", 0.25, 0.25, 0.25], ["Sn", "4e", 0, 0.25, 0.6179]], "relaxed_in": "r²SCAN", "before_relaxation": {"source": "a calculated one from the Alexandria database", "space_group": "Imma", "cell": {"a": 5.331, "b": 10.528, "c": 13.331}, "sites": [["In", "4e", 0, 0.25, 0.034], ["In", "8h", 0, 0.0625, 0.8332], ["In", "8h", 0, 0.0758, 0.4035], ["Ga", "4c", 0.25, 0.25, 0.25], ["Sn", "4e", 0, 0.25, 0.6326]]}}, "notes_on_the_results": {"notes": ["The values with spin–orbit coupling rest on a further run, with no atom moved. All the others leave it out. The coupling's change in the states at the Fermi level is only rough, above all near a band's edge, since its tetrahedra aren't corrected for the bands' curvature.", "No moments survive from a start with parallel spins."]}, "run_times": {"relaxation_and_ground_state": ["The learned potential PET-MAD, first guess at the structure, which DFT may not use (14 atoms): 11 s on 4 vCPUs (Intel Xeon).", "r²SCAN single point, 4 runs (14 atoms): from 20 s (96 k-points, light settings) to 24 s (45 k-points, spin-polarised) on 4 vCPUs (Intel Xeon), summing to 87 s.", "r²SCAN single point, 3 runs (14 atoms): from 9 s (96 k-points, spin-polarised, light settings) to 11 s (288 k-points) on 16 vCPUs (AMD EPYC), summing to 31 s.", "r²SCAN relaxation, 5 runs (14 atoms): from 11 s (45 k-points, 8 steps) to 38 s (135 k-points, 15 steps) on 16 vCPUs (AMD EPYC), summing to 2.3 min.", "r²SCAN single point with band energies (14 atoms, 135 k-points, bands at 114 k-points): 17 s on 16 vCPUs (AMD EPYC).", "r²SCAN single point with density of states (14 atoms, 81 k-points, 648-point k-mesh for the density of states): 14 s on 16 vCPUs (AMD EPYC).", "r²SCAN+SOC single point with density of states (14 atoms, 81 k-points, 648-point k-mesh for the density of states): 51 s on 16 vCPUs (Intel Xeon).", "Together these used 73 vCPU-minutes."]}}